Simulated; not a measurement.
{"formula": "C5H11IN2OS", "space_group": "P-1", "property": "band gap under pressure", "method": {"name": "r²SCAN+rVV10, from cells of slightly less and more volume with the shape and atoms relaxed, at 0 K", "program": "dft", "known_error": "In our tests of r²SCAN on nine mostly stiff crystals without moments, the gap's dE/d ln V was on average 1.0 eV from the measured one and its dE/dP 7 meV per GPa, though a soft crystal's error per GPa can be many times that."}, "notes": ["Its molecules, chains or layers are only weakly bound to one another, so the modulus, and any slope per GPa, is rough.", "The slopes leave out spin–orbit coupling, which can change them.", "The remaining notes are on the crystal's structure and ground state.", "In a crystal of molecules, the gap in r²SCAN+rVV10 was typically 35 to 45% narrower than by G₀W₀ in our tests."], "caution": "Some of these results are doubtful; see the notes after them.", "structure": {"cell": {"a": 7.274, "b": 8.585, "c": 8.257, "alpha": 114.15, "beta": 89.94, "gamma": 102.24}, "sites": [["C", "2i", -0.0033, 0.244, 0.4705], ["C", "2i", 0.0284, 0.0247, 0.7657], ["C", "2i", 0.133, 0.2048, 0.8852], ["C", "2i", 0.1488, 0.0567, 0.2246], ["C", "2i", 0.3047, 0.9649, 0.5807], ["H", "2i", 0.0425, 0.4796, 0.679], ["H", "2i", 0.0416, 0.2668, 0.9844], ["H", "2i", 0.1775, 0.2859, 0.8125], ["H", "2i", 0.1893, 0.6466, 0.3481], ["H", "2i", 0.2458, 0.0034, 0.1294], ["H", "2i", 0.2603, 0.2027, 0.9542], ["H", "2i", 0.3008, 0.9402, 0.4401], ["H", "2i", 0.3652, 0.1031, 0.6618], ["H", "2i", 0.3817, 0.6384, 0.1221], ["H", "2i", 0.3902, 0.8854, 0.606], ["H", "2i", 0.4592, 0.543, 0.222], ["O", "2i", 0.397, 0.6381, 0.2394], ["N", "2i", 0.0571, 0.6325, 0.3931], ["N", "2i", 0.113, 0.9169, 0.624], ["S", "2i", 0.2148, 0.2695, 0.3893], ["I", "2i", 0.3528, 0.6955, 0.8432]], "relaxed_in": "r²SCAN+rVV10", "starting_structure": "a measured one from the Crystallography Open Database"}, "values": {"gap_slope_with_pressure_meV_per_GPa": 1.6, "gap_slope_with_log_volume_eV": -0.02, "least_direct_gap_slope_with_log_volume_eV": -0.02, "hydrostatic_bulk_modulus_GPa": 10.9}, "ground_state": {"method": "r²SCAN+rVV10", "program": "dft", "energy_above_hull_meV_per_atom": 135, "band_gap_eV": 3.74, "band_gap_with_spin_orbit_eV": 3.7, "magnetic_order": "none"}, "notes_on_the_results": {"notes": ["With 2% less and more volume (steps of 0.02 in ln V), and the shape and atoms relaxed, the pressure changes by +0.22 and −0.22 GPa, which is a bulk modulus of 10.9 GPa. Each 1% of volume changes a by −0.53%, b by −0.15% and c by 1.34%, and the angles too.", "The r²SCAN+rVV10 gap changes by 0 meV when squeezed and by −1 meV when stretched, so dE/d ln V is −0.02 eV and dE/dP is 1.6 meV per GPa.", "The gap stays direct, so the least direct gap has nearly the same slope.", "Its elastic constants didn't settle whether the structure is mechanically stable, and these results are for it with its symmetry kept.", "A slope of under 1 eV in the volume is within the method's error, so even its sign is unsure."]}, "run_times": {"this_property": ["r²SCAN+rVV10 relaxation in a fixed cell, 11 runs (42 atoms, 96 k-points): from 27 s (1 step) to 1.7 min (8 steps) on 16 vCPUs (Intel Xeon), summing to 12 min.", "r²SCAN+rVV10 single point with band energies, 3 runs (42 atoms, bands at 52 k-points): from 11 s (3×3×3 k-mesh) to 22 s (24 k-points) on 16 vCPUs, summing to 54 s.", "Together these used 3.5 vCPU-hours."]}}